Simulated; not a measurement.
{"material": "amorphous SiO₂/largely crystalline HfO₂ with an oxide layer of 75% Ba and 25% Ta", "family": "dipole layers between amorphous silica and largely crystalline hafnia", "design": {"dopant": "Ta", "codopant": "Ba", "share": 75}, "added_cations_1e14_per_cm2": {"Ba": 5.44, "Ta": 1.81}, "method": "Learned potentials made this structure. NEP89 quenched the two films, and PET-MAD relaxed them, and then, with every mass set to 25 u, melted the middle of the stack at 5000 K, held it at 3200 K for 4.5 ps, cooled it to 1400 K in 9 ps and then to 100 K, and relaxed it. r²SCAN at 500 eV (PAW, Γ point, dipole correction) then relaxed it for up to 12 steps, towards 0.12 eV/Å. Atoms tagged 0 stayed where the potentials put them, and those tagged 2 moved as one body. The undoped stacks' and crystalline oxides' values were calculated beforehand in the DFT code, with the same PAW files. A threshold shift is the vacuum step of a blank, which is the same stack with a layer of HfO₂, less this stack's.", "check_against_measurements": "This method missed its check: for six elements, differences between mean shifts were 0.32 V off, where 0.25 was allowed and predicting no change gives 0.44. That supports a large change's direction, and not its size. The other quantities are unchecked. No measured shift was compared for Ba.", "limits": "There is no silicon channel, gate metal or fixed charge, and the layer was put at the interface by hand. The potentials have no explicit long-range electrostatics. PET-MAD's energies favour large dipoles more than r²SCAN's do, so it probably exaggerates differences between layers. The slab's free faces can set its gap. The melt's height is fixed by an assumed volume for each oxide, which the added thickness mostly repeats.", "note": "This is one small glass. Its step scatters from glass to glass by 0.6 to 1.2 V, depending on the layer, so only the mean of many is a prediction. A state's shares are as the DFT code divides it among the atoms, and another division would give other shares.", "zero_of_the_shifts": "The blank only adds HfO₂ to HfO₂, which should shift nothing, yet its vacuum step lies 0.26 ± 0.05 V from that of the stack with no layer, for an unknown cause. So the zero of these shifts is unsure by about that much, and those from the blank were mostly more negative than the measured ones.", "threshold_shift_of_all_cells_V": {"mean": -1.09, "standard_error": 0.079, "cells": 127, "mean_from_the_stack_with_no_layer": -0.825}, "r2SCAN": {"vacuum_step_hafnia_less_silica_eV": -0.067, "slab_gap_eV": 3.91, "highest_filled_state_shares": {"O": 0.94, "Si": 0.0, "Hf": 0.02, "Ba": 0.03, "Ta": 0.01}, "lowest_empty_state_shares": {"O": 0.68, "Si": 0.28, "Hf": 0.0, "Ba": 0.03, "Ta": 0.0}, "threshold_shift_V": -1.724, "largest_force_left_eV_per_angstrom": 0.09, "dopants": {"Ba": {"effective_coordination_number": 4.66, "oxygen_bond_angstrom": 2.639, "share_of_its_oxygens_on_Si": 0.25, "share_of_its_oxygens_on_Hf": 0.6}, "Ta": {"effective_coordination_number": 4.79, "oxygen_bond_angstrom": 1.948, "share_of_its_oxygens_on_Si": 0.4, "share_of_its_oxygens_on_Hf": 0.2}}, "Si_O_Si_bridges": 45, "oxygens_on_one_Si": 6, "O_O_bonds": 0}, "structure_from_the_learned_potentials": {"cell_angstrom": [10.5, 10.5, 30.0], "elements": "O O Si O Si O Si O O O O Si O Si O O Si O O O O O O Si O O O O Si O O O Si Si Si O O Si O O Si O Si O O Si Si O O Si O Si Si O Si Si O O O O O O O O O O O Si O O Si Si Hf O O Hf O Hf Hf O O O O O O Hf O Hf O O O O O Hf Hf O Hf Hf O O Hf Hf O O Hf Hf Hf O O Hf O Hf O O O O O O Hf Hf O O O Hf O Hf O O O O O O O O O O O O Hf O O O Hf Hf Ba O O Ba O O Ba Ba Ba O Ta Ta O O Ba O O O O", "tags": "1110001100010010101011111100111101111010010011000101000010111001101101012222221122122222112122221221112112112121112222121212112111211111211211211111111111111111111", "positions_angstrom": [[7.185, 3.307, 10.715], [2.849, 5.487, 10.182], [0.284, 6.252, 10.969], [10.055, 2.446, 9.109], [4.059, 4.326, 6.159], [10.076, 6.903, 7.951], [2.998, 5.661, 11.81], [6.577, 10.415, 10.681], [9.13, 8.247, 6.072], [6.52, 6.773, 7.914], [8.006, 0.011, 6.004], [5.16, 9.651, 10.723], [5.602, 4.932, 6.093], [1.937, 6.441, 5.851], [0.937, 7.417, 9.957], [5.473, 0.71, 6.742], [5.199, 7.714, 12.924], [7.048, 4.171, 8.146], [6.737, 7.246, 12.389], [9.766, 10.467, 7.857], [9.097, 0.387, 10.333], [5.392, 8.298, 9.834], [4.025, 0.248, 10.272], [3.978, 1.623, 9.377], [5.476, 2.162, 9.075], [9.51, 6.848, 11.846], [3.003, 5.303, 5.313], [2.064, 6.485, 7.477], [7.98, 0.062, 11.439], [5.058, 7.768, 14.487], [3.249, 2.972, 9.854], [4.022, 6.832, 12.192], [3.913, 1.186, 6.586], [8.113, 7.681, 11.65], [6.28, 3.541, 9.412], [4.449, 3.126, 14.842], [1.442, 6.14, 12.142], [9.46, 9.825, 6.367], [5.184, 4.697, 9.733], [7.665, 1.368, 8.199], [1.809, 9.397, 6.109], [7.962, 7.688, 10.024], [6.841, 5.403, 7.091], [6.835, 9.361, 8.118], [8.475, 9.194, 12.16], [10.3, 3.292, 10.568], [6.793, 7.977, 8.973], [0.389, 10.054, 5.583], [3.007, 0.001, 5.876], [4.126, 3.025, 13.304], [3.948, 2.685, 5.867], [3.656, 4.432, 9.269], [1.074, 7.456, 8.312], [0.328, 6.162, 5.546], [9.141, 1.09, 8.873], [9.542, 6.713, 6.424], [3.439, 4.378, 12.648], [3.537, 4.511, 7.64], [0.697, 3.278, 13.883], [5.398, 2.607, 12.372], [10.377, 4.909, 10.188], [3.166, 1.264, 8.031], [1.465, 8.93, 7.672], [9.356, 3.07, 11.842], [0.407, 1.081, 12.823], [2.218, 7.992, 5.347], [1.266, 2.97, 11.202], [7.019, 2.769, 12.254], [8.254, 5.712, 6.311], [2.916, 1.922, 13.03], [6.946, 0.243, 7.248], [1.382, 2.364, 12.703], [9.839, 8.85, 24.249], [2.836, 2.352, 22.681], [8.084, 4.756, 24.676], [8.088, 0.942, 23.161], [9.834, 2.355, 22.678], [4.586, 0.942, 23.164], [4.713, 5.176, 19.247], [8.089, 9.092, 20.816], [2.836, 7.6, 22.664], [1.087, 9.994, 24.681], [9.838, 6.639, 18.92], [8.091, 9.999, 24.682], [9.838, 5.073, 22.861], [6.338, 8.851, 24.253], [6.336, 10.327, 22.872], [1.089, 6.188, 23.144], [4.4, 3.655, 20.569], [9.827, 9.263, 19.058], [4.584, 9.998, 24.687], [2.857, 6.224, 19.093], [9.842, 7.601, 22.661], [2.838, 3.606, 24.262], [6.337, 3.609, 24.257], [8.085, 2.313, 24.633], [2.895, 2.317, 20.584], [9.836, 3.607, 24.26], [9.839, 10.327, 22.866], [0.849, 9.112, 14.746], [4.612, 10.31, 18.931], [8.058, 5.487, 18.985], [4.589, 2.311, 24.637], [2.75, 9.064, 18.843], [6.346, 7.923, 20.548], [1.088, 0.941, 23.16], [10.02, 2.505, 20.523], [7.858, 5.332, 17.064], [1.087, 7.552, 24.62], [9.817, 7.899, 20.565], [1.088, 4.75, 24.678], [0.903, 5.305, 19.135], [6.25, 1.297, 18.906], [4.56, 8.943, 20.567], [6.337, 5.074, 22.856], [8.09, 7.558, 24.615], [6.333, 2.353, 22.677], [2.839, 5.071, 22.864], [2.848, 7.754, 20.506], [8.088, 6.191, 23.142], [4.387, 4.083, 17.704], [4.589, 4.755, 24.678], [8.059, 6.504, 20.945], [2.837, 8.849, 24.252], [9.125, 8.117, 15.842], [8.159, 10.482, 19.139], [1.083, 2.308, 24.634], [4.616, 6.458, 21.051], [2.865, 1.197, 18.918], [4.631, 9.976, 17.04], [6.339, 7.604, 22.663], [1.092, 4.886, 17.254], [8.093, 1.536, 20.892], [1.13, 1.16, 21.026], [6.681, 4.072, 19.507], [1.129, 8.944, 20.757], [4.591, 7.557, 24.615], [6.211, 6.622, 18.926], [6.19, 2.437, 20.533], [2.837, 10.325, 22.868], [6.473, 9.258, 18.942], [4.606, 1.129, 21.021], [4.588, 6.19, 23.143], [1.084, 10.318, 19.183], [1.284, 9.328, 12.418], [9.187, 0.53, 14.628], [9.505, 4.162, 19.581], [9.881, 5.581, 15.524], [0.854, 10.267, 17.115], [7.619, 3.401, 13.612], [2.825, 8.471, 16.305], [6.684, 8.184, 16.555], [6.581, 3.033, 16.494], [8.372, 10.375, 17.143], [9.373, 2.29, 13.874], [9.896, 9.793, 15.911], [7.722, 1.252, 12.495], [1.034, 6.425, 21.002], [2.457, 2.813, 16.561], [4.837, 9.196, 12.24], [9.952, 1.281, 19.03], [1.399, 3.575, 20.107], [9.242, 3.028, 15.52]]}, "structure_after_r2SCAN": {"cell_angstrom": [10.5, 10.5, 30.0], "elements": "O O Si O Si O Si O O O O Si O Si O O Si O O O O O O Si O O O O Si O O O Si Si Si O O Si O O Si O Si O O Si Si O O Si O Si Si O Si Si O O O O O O O O O O O Si O O Si Si Hf O O Hf O Hf Hf O O O O O O Hf O Hf O O O O O Hf Hf O Hf Hf O O Hf Hf O O Hf Hf Hf O O Hf O Hf O O O O O O Hf Hf O O O Hf O Hf O O O O O O O O O O O O Hf O O O Hf Hf Ba O O Ba O O Ba Ba Ba O Ta Ta O O Ba O O O O", "tags": "1110001100010010101011111100111101111010010011000101000010111001101101012222221122122222112122221221112112112121112222121212112111211111211211211111111111111111111", "positions_angstrom": [[7.263, 3.288, 10.652], [2.84, 5.471, 10.142], [0.27, 6.26, 10.954], [10.055, 2.446, 9.109], [4.059, 4.326, 6.159], [10.076, 6.903, 7.951], [2.976, 5.61, 11.774], [6.576, 10.405, 10.69], [9.13, 8.247, 6.072], [6.52, 6.773, 7.914], [8.006, 0.011, 6.004], [5.176, 9.631, 10.715], [5.602, 4.932, 6.093], [1.937, 6.441, 5.851], [0.943, 7.43, 9.954], [5.473, 0.71, 6.742], [5.184, 7.642, 12.872], [7.048, 4.171, 8.146], [6.711, 7.18, 12.318], [9.766, 10.467, 7.857], [9.081, 0.349, 10.302], [5.391, 8.283, 9.818], [4.036, 0.212, 10.242], [3.997, 1.604, 9.376], [5.488, 2.146, 9.059], [9.486, 6.81, 11.834], [3.003, 5.303, 5.313], [2.064, 6.485, 7.477], [7.994, 0.035, 11.433], [5.049, 7.659, 14.428], [3.28, 2.95, 9.851], [3.98, 6.813, 12.122], [3.913, 1.186, 6.586], [8.105, 7.657, 11.633], [6.291, 3.524, 9.406], [4.454, 2.965, 14.697], [1.422, 6.074, 12.118], [9.46, 9.825, 6.367], [5.193, 4.672, 9.742], [7.665, 1.368, 8.199], [1.809, 9.397, 6.109], [7.976, 7.696, 10.003], [6.841, 5.403, 7.091], [6.835, 9.361, 8.118], [8.412, 9.162, 12.173], [10.311, 3.342, 10.519], [6.793, 7.977, 8.973], [0.389, 10.054, 5.583], [3.007, 0.001, 5.876], [4.155, 2.936, 13.16], [3.948, 2.685, 5.867], [3.667, 4.412, 9.266], [1.074, 7.456, 8.312], [0.328, 6.162, 5.546], [9.141, 1.09, 8.873], [9.542, 6.713, 6.424], [3.464, 4.332, 12.588], [3.537, 4.511, 7.64], [0.843, 3.139, 13.779], [5.455, 2.597, 12.236], [10.345, 4.949, 10.119], [3.166, 1.264, 8.031], [1.465, 8.93, 7.672], [9.398, 3.123, 11.813], [0.47, 1.014, 12.525], [2.218, 7.992, 5.347], [1.293, 3.065, 11.106], [7.076, 2.768, 12.202], [8.254, 5.712, 6.311], [2.997, 1.82, 12.746], [6.946, 0.243, 7.248], [1.447, 2.281, 12.52], [10.005, 8.954, 24.019], [3.001, 2.457, 22.45], [8.25, 4.861, 24.445], [8.254, 1.047, 22.93], [10.0, 2.459, 22.447], [4.752, 1.047, 22.933], [4.884, 5.291, 19.017], [8.25, 9.196, 20.606], [3.002, 7.705, 22.433], [1.253, 10.099, 24.451], [9.994, 6.747, 18.69], [8.256, 10.103, 24.451], [10.004, 5.178, 22.631], [6.504, 8.956, 24.023], [6.502, 10.432, 22.641], [1.255, 6.293, 22.913], [4.549, 3.728, 20.27], [9.99, 9.361, 18.864], [4.75, 10.102, 24.456], [3.02, 6.342, 18.858], [10.008, 7.705, 22.431], [3.004, 3.71, 24.031], [6.503, 3.714, 24.026], [8.251, 2.417, 24.402], [3.061, 2.388, 20.354], [10.002, 3.711, 24.029], [10.005, 10.432, 22.635], [1.044, 9.11, 14.575], [4.76, 10.354, 18.683], [8.224, 5.579, 18.765], [4.754, 2.415, 24.407], [2.886, 9.145, 18.664], [6.513, 8.021, 20.33], [1.253, 1.046, 22.929], [10.188, 2.594, 20.273], [8.02, 5.426, 16.844], [1.253, 7.657, 24.389], [9.972, 7.988, 20.35], [1.254, 4.855, 24.447], [1.058, 5.413, 18.908], [6.364, 1.395, 18.641], [4.725, 9.032, 20.338], [6.503, 5.178, 22.625], [8.256, 7.663, 24.384], [6.498, 2.458, 22.446], [3.005, 5.175, 22.633], [3.006, 7.843, 20.297], [8.254, 6.296, 22.911], [4.541, 4.322, 17.401], [4.755, 4.86, 24.447], [8.219, 6.596, 20.713], [3.003, 8.954, 24.021], [9.299, 8.122, 15.658], [8.322, 10.566, 18.924], [1.249, 2.412, 24.404], [4.782, 6.549, 20.817], [3.05, 1.273, 18.676], [4.751, 9.867, 16.836], [6.505, 7.708, 22.432], [1.254, 5.098, 16.999], [8.256, 1.63, 20.625], [1.292, 1.259, 20.788], [6.839, 4.162, 19.266], [1.281, 9.037, 20.568], [4.757, 7.662, 24.384], [6.387, 6.725, 18.698], [6.342, 2.516, 20.284], [3.003, 10.43, 22.637], [6.649, 9.354, 18.728], [4.767, 1.223, 20.794], [4.754, 6.294, 22.912], [1.247, 10.399, 18.99], [1.74, 9.375, 12.351], [9.366, 0.529, 14.462], [9.684, 4.27, 19.362], [9.995, 5.648, 15.283], [1.018, 10.282, 16.929], [7.651, 3.412, 13.556], [2.908, 8.256, 16.247], [6.831, 8.229, 16.364], [6.659, 3.174, 16.312], [8.551, 10.401, 16.931], [9.472, 2.292, 13.781], [10.074, 9.79, 15.75], [7.769, 1.255, 12.456], [1.203, 6.503, 20.763], [2.533, 2.922, 16.46], [4.823, 9.147, 12.218], [10.127, 1.386, 18.779], [1.586, 3.623, 19.742], [9.362, 3.053, 15.401]]}, "run_times": ["melt and quench of 2 cells with the learned potential PET-MAD, 64 runs (163 atoms): 2,052 to 5,131 s each on 4 vCPUs (AMD EPYC, Intel Xeon).", "r²SCAN relaxation, 128 runs (163 atoms): 124 to 1,197 s each on 16 vCPUs (AMD EPYC, Intel Xeon).", "HSE06 single point, 4 runs (163 atoms): 412 to 1,347 s each on 16 vCPUs (AMD EPYC, Intel Xeon)."]}